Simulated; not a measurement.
{"formula": "Ni5Zn2GaB2", "space_group": "P4/mbm", "property": "electric field gradients and quadrupole couplings", "method": {"name": "r²SCAN", "program": "our DFT code", "known_error": "In our tests on 74 crystals, 83 quadrupole couplings of various elements lay typically 10% from the measured ones, and within 25% four times in five, though small ones can be far off."}, "notes": ["The gradients are for atoms at rest. Vzz is the tensor's principal value of largest size. A coupling is the size of eQVzz/h, for the isotope's tabulated quadrupole moment Q (Stone, IAEA, INDC(NDS)-0833, 2021). A site's number counts its element's sites in the structure's order."], "caution": "Some of these results are doubtful; see the notes after them.", "structure": {"cell": {"a": 8.628, "c": 2.8}, "sites": [["Ni", "2c", 0, 0.5, 0.5], ["Ni", "8j", 0.0679, 0.2209, 0.5], ["Zn", "4g", 0.1781, 0.6781, 0], ["Ga", "2a", 0, 0, 0], ["B", "4g", 0.3766, 0.8766, 0]], "relaxed_in": "r²SCAN", "starting_structure": "a calculated one from the Alexandria database"}, "values": {"sites": {"Ni1": {"Vzz_1e21_V_per_m2": 3.92, "asymmetry": 0.62, "isotope": "61Ni", "quadrupole_coupling_size_MHz": 15.4, "highest_NQR_line_MHz": 8.16}, "Ni2": {"Vzz_1e21_V_per_m2": 2.26, "asymmetry": 0.41, "isotope": "61Ni", "quadrupole_coupling_size_MHz": 8.87, "highest_NQR_line_MHz": 4.56}, "Zn": {"Vzz_1e21_V_per_m2": 1.15, "asymmetry": 0.7, "isotope": "67Zn", "quadrupole_coupling_size_MHz": 3.39, "highest_NQR_line_MHz": 0.942}, "Ga": {"Vzz_1e21_V_per_m2": 2.2, "asymmetry": 0.0, "Vzz_axis": "along c", "isotope": "69Ga", "quadrupole_coupling_size_MHz": 9.1, "highest_NQR_line_MHz": 4.55}, "B": {"Vzz_1e21_V_per_m2": -0.66, "asymmetry": 0.62, "isotope": "11B", "quadrupole_coupling_size_MHz": 0.65, "highest_NQR_line_MHz": 0.345}}}, "ground_state": {"method": "r²SCAN", "program": "our DFT code", "energy_above_hull_meV_per_atom": 50, "magnetic_order": "none"}, "notes_on_the_results": {"notes": ["By Löwdin's projections, Ga's p orbital along the axis of Vzz holds 0.83 electrons, and the two across it 1.02 each on average. These counts move charge from anions to cations, so they compare only between sites with like neighbours, and to about 0.03 electron. In our tests an imbalance of under 0.2 electron followed the gradient poorly.", "The gradient at Ni1 and Ni2 is less sure than the known error says. In our repeats of gradients over 0.3 × 10²¹ V/m² that passed our other checks, our DFT code's and VASP's sizes differed by over a quarter at 17 of 48 sites of Ni and 12 of 44 of Ir, against 4% of all others.", "At Ni1, Ni2, Zn and B, a coarser mesh of k-points may change the gradient by up to a quarter, or by 0.04 × 10²¹ V/m² where it is small."]}, "run_times": {"this_property": ["Our DFT code, r²SCAN single point with electric field gradients (20 atoms, 936 k-points): 33 s on 16 vCPUs (Intel Xeon).", "Our DFT code, r²SCAN single point with electric field gradients (20 atoms, 384 k-points): 63 s on 4 vCPUs (Intel Xeon).", "Our DFT code, r²SCAN single point (20 atoms, 384 k-points): 93 s on 4 vCPUs (Intel Xeon).", "Together these used 19 vCPU-minutes."]}}